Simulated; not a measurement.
{"formula": "SnV2(PO4)3", "space_group": "C2", "property": "a calculation that gave no result", "of": {"calculation": "small strains"}, "method": {"name": "small strains, for the crystal as relaxed in r²SCAN+U (U = 1 eV on V)", "program": "The DFT code for the ground state"}, "notes": ["The remaining notes are on the crystal's structure and ground state.", "In our tests on oxides, the gap in r²SCAN with a U missed measured ones by 0.5 eV on average, and was about as often too wide as too narrow.", "r²SCAN+U can choose the wrong magnetic order, or give one to a crystal that really has none.", "With a U, an order of the d orbitals can distort a crystal far more than it really does."], "structure": {"cell": {"a": 14.648, "b": 8.392, "c": 9.064, "beta": 122.17}, "sites": [["Sn", "4c", 0.2331, 0, 0.196], ["V", "4c", 0.0956, 0.9971, 0.7904], ["V", "4c", 0.1027, 0.4957, 0.3121], ["P", "2a", 0, 0.7773, 0], ["P", "2b", 0, 0.7096, 0.5], ["P", "4c", 0.14, 0.3589, 0.9962], ["P", "4c", 0.1432, 0.1398, 0.4974], ["O", "4c", 0.0478, 0.4286, 0.8282], ["O", "4c", 0.0579, 0.0498, 0.3364], ["O", "4c", 0.0654, 0.6796, 0.1653], ["O", "4c", 0.0728, 0.6073, 0.4655], ["O", "4c", 0.0766, 0.8078, 0.6631], ["O", "4c", 0.0806, 0.8842, 0.9839], ["O", "4c", 0.129, 0.1373, 0.6517], ["O", "4c", 0.1382, 0.3194, 0.447], ["O", "4c", 0.1383, 0.3851, 0.1593], ["O", "4c", 0.1441, 0.1745, 0.9767], ["O", "4c", 0.2446, 0.4318, 0.0195], ["O", "4c", 0.2467, 0.5791, 0.4559]], "relaxed_in": "r²SCAN+U (U = 1 eV on V)", "starting_structure": "a calculated one from the Materials Project"}, "ground_state": {"method": "r²SCAN+U", "program": "dft", "energy_above_hull_meV_per_atom": 54, "magnetic_order": "ferromagnetic"}, "notes_on_the_results": {"notes": ["A strained cell's calculation didn't finish.", "The remaining notes are on the crystal's structure and ground state.", "The crystal's relaxation began in space group R-3c with 36 atoms in the primitive cell, and didn't keep that symmetry."]}, "run_times": {"this_calculation": ["r²SCAN+U relaxation in a fixed cell for the elastic constants, 4 runs (72 atoms, 64 k-points, spin-polarised): from 17 min (12 steps) to 24 min (13 steps) on 16 vCPUs (AMD EPYC), summing to 82 min.", "r²SCAN+U relaxation in a fixed cell for the elastic constants (72 atoms, 64 k-points, spin-polarised, 16 steps): 35 min on 32 vCPUs (Intel Xeon).", "r²SCAN+U relaxation in a fixed cell for the elastic constants, unfinished (72 atoms, 64 k-points, spin-polarised): 8.8 h on 16 vCPUs (AMD EPYC).", "Together these used 181 vCPU-hours."]}}